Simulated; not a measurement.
{"formula": "Li3Ni4O8", "space_group": "C2/m", "property": "effective masses", "method": {"name": "r²SCAN+U without spin–orbit coupling or phonons, as the bare bands' conductivity masses, averaged over each edge's carriers at 300 K", "program": "The DFT code and BoltzTraP2 26.3.1", "known_error": "We have no test on magnets, whose masses depend strongly on the functional and the U."}, "notes": ["A carrier's mass is the harmonic mean over directions.", "The distance to the next band is the least at one k-point, among the states within 0.1 eV of the edge.", "A density-of-states mass is that of one band with both spins which would hold as many carriers.", "The moments are held in their order, which a real crystal may have lost at 300 K. Another order, even of nearly the same energy, can halve or double a heavy mass.", "These masses can depend strongly on the U, and with the same U two codes differed by a quarter in one of our tests. Real carriers in such a crystal may hop as small polarons, which are left out.", "Coordinates of k are in the reciprocal axes of the conventional cell.", "The remaining notes are on the crystal's structure and ground state.", "In our tests on oxides, the gap in r²SCAN with a U missed measured ones by 0.5 eV on average, and was about as often too wide as too narrow.", "r²SCAN+U can choose the wrong magnetic order, or give one to a crystal that really has none."], "caution": "Some of these results are doubtful; see the notes after them.", "values": {"electron_mass_mₑ": 2.8, "electron_masses_by_direction_mₑ": {"along b": 1.6, "at 13° from [10−1]": 3.3, "at 23° from [101]": 6.9}, "electron_density_of_states_mass_mₑ": 3.5, "effective_density_of_conduction_states_at_300_K_per_cm3": 1.7e+20, "conduction_bottom_at": "zone-boundary point k = (0.5, 0.5, −0.5)", "distance_to_the_next_conduction_band_of_its_spin_eV": 0.09, "distance_to_the_conduction_bottom_of_the_other_spin_eV": 0.4, "hole_mass_mₑ": 1.5, "hole_masses_by_direction_mₑ": {"at 17° from a": 0.83, "along b": 1.9, "at 17° from the normal to the ab plane": 2.9}, "hole_density_of_states_mass_mₑ": 1.8, "effective_density_of_valence_states_at_300_K_per_cm3": 6.2e+19, "valence_top_at": "Γ", "distance_to_the_next_valence_band_of_its_spin_eV": 0.0, "distance_to_the_valence_top_of_the_other_spin_eV": 0.0}, "structure": {"cell": {"a": 10.103, "b": 5.538, "c": 5.751, "beta": 124.47}, "sites": [["Li", "2a", 0, 0, 0], ["Li", "4e", 0.25, 0.25, 0], ["Ni", "2c", 0, 0, 0.5], ["Ni", "2d", 0, 0.5, 0.5], ["Ni", "4f", 0.25, 0.25, 0.5], ["O", "4i", 0.2233, 0, 0.7044], ["O", "4i", 0.2475, 0, 0.2796], ["O", "8j", 0.001, 0.2469, 0.7202]], "relaxed_in": "r²SCAN+U (U = 2.4 eV on Ni)", "starting_structure": "a calculated one from the Materials Project"}, "ground_state": {"method": "r²SCAN+U", "program": "dft", "energy_above_hull_meV_per_atom": 18, "magnetic_order": "ferrimagnetic"}, "notes_on_the_results": {"notes": ["The gap of these bands, 0.33 eV, is well under HSE06's, 1.80, but HSE06 can overstate the gaps of such compounds, so either may be the nearer.", "The real crystal may be a metal, without these band edges."]}, "run_times": {"this_property": ["r²SCAN+U single point with band energies, 5 runs (15 atoms, 320 k-points, spin-polarised): from 33 s (bands at 112 k-points) to 1.7 min (bands at 320 k-points) on 16 vCPUs (Intel Xeon), summing to 4.2 min.", "BoltzTraP2, band interpolation and Boltzmann transport (15 atoms, 6 bands, 630 irreducible k-points): 9 s on 4 vCPUs (Intel Xeon).", "Together these used 68 vCPU-minutes."]}}